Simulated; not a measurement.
{"formula": "CuInHfSeS2", "space_group": "Cmcm", "property": "infrared spectrum", "method": {"name": "r²SCAN, from the harmonic vibrations at Γ and the Born charges", "program": "dft", "known_error": "In our tests of r²SCAN on 200 measured infrared and Raman lines of 41 crystals, half of the frequencies were within 1.6% and nine in ten within 7%, soft ones worst, but no intensity was compared with a measurement."}, "notes": ["By symmetry, the optical modes are 5Ag + 4B1g + B2g + 5B3g, seen in Raman spectra alone; 6B1u + 6B2u + 4B3u, seen in infrared spectra alone; and 2Au, seen in neither.", "Only a few kinds of bond are examined in naming a mode's motion, so it may also stretch others.", "The lines are at their harmonic, transverse frequencies. Stability away from Γ wasn't calculated. Intensities are areas, averaged over directions and for a mole of the formula as it's written. A relative one has the largest as 100, and is null where symmetry forbids the line. Brackets give the direction of the field that is absorbed. Only the main shares of the kinetic energy are given.", "The values leave out spin–orbit coupling.", "The remaining notes are on the crystal's structure and ground state.", "r²SCAN puts Cu's and Ag's filled d levels too high, so such a compound's gap is typically 0.6 to 1.1 eV too narrow, and can close."], "caution": "Some of these results are doubtful; see the notes after them.", "structure": {"cell": {"a": 3.715, "b": 14.321, "c": 9.993}, "sites": [["Cu", "4c", 0, 0.4604, 0.25], ["In", "4c", 0, 0.7548, 0.25], ["Hf", "4a", 0, 0, 0], ["Se", "4c", 0, 0.072, 0.25], ["S", "8f", 0, 0.3815, 0.0532]], "relaxed_in": "r²SCAN", "starting_structure": "a calculated one from the Open Quantum Materials Database"}, "values": {"infrared_active_lines": 16, "strongest_line_cm-1": 137, "its_intensity_km_per_mol": 1088, "total_intensity_km_per_mol": 2860, "highest_polar_longitudinal_frequency_cm-1": 304, "lines": [{"frequency_cm-1": 18, "symmetry": "B1u (∥ c)", "relative_intensity": 2, "raman_active": false, "kinetic_energy": "In 72%, Hf 17%"}, {"frequency_cm-1": 24, "symmetry": "B1g", "relative_intensity": null, "raman_active": true, "kinetic_energy": "In 97%"}, {"frequency_cm-1": 25, "symmetry": "B3u (∥ a)", "relative_intensity": 4, "raman_active": false, "kinetic_energy": "In 71%, Hf 21%"}, {"frequency_cm-1": 44, "symmetry": "Ag", "relative_intensity": null, "raman_active": true, "kinetic_energy": "In 88%"}, {"frequency_cm-1": 45, "symmetry": "B3g", "relative_intensity": null, "raman_active": true, "kinetic_energy": "In 99%"}, {"frequency_cm-1": 51, "symmetry": "Au", "relative_intensity": null, "raman_active": false, "kinetic_energy": "Hf 89%"}, {"frequency_cm-1": 54, "symmetry": "B2u (∥ b)", "relative_intensity": 22, "raman_active": false, "kinetic_energy": "In 75%"}, {"frequency_cm-1": 61, "symmetry": "B3u (∥ a)", "relative_intensity": 5, "raman_active": false, "kinetic_energy": "Cu 55%, Hf 21%, Se 17%"}, {"frequency_cm-1": 65, "symmetry": "B1u (∥ c)", "relative_intensity": 17, "raman_active": false, "kinetic_energy": "Hf 63%, S 28%"}, {"frequency_cm-1": 68, "symmetry": "B1g", "relative_intensity": null, "raman_active": true, "kinetic_energy": "Cu 64%, Se 32%"}, {"frequency_cm-1": 75, "symmetry": "B1u (∥ c)", "relative_intensity": 26, "raman_active": false, "kinetic_energy": "Hf 46%, Cu 32%, S 19%"}, {"frequency_cm-1": 76, "symmetry": "Ag", "relative_intensity": null, "raman_active": true, "kinetic_energy": "Cu 48%, Se 29%"}, {"frequency_cm-1": 95, "symmetry": "B2u (∥ b)", "relative_intensity": 0, "raman_active": false, "kinetic_energy": "Cu 39%, Hf 37%"}, {"frequency_cm-1": 108, "symmetry": "B3g", "relative_intensity": null, "raman_active": true, "kinetic_energy": "Cu 73%, S 26%"}, {"frequency_cm-1": 126, "symmetry": "B2u (∥ b)", "relative_intensity": 1, "raman_active": false, "kinetic_energy": "Hf 84%"}, {"frequency_cm-1": 137, "symmetry": "B3u (∥ a)", "relative_intensity": 100, "raman_active": false, "kinetic_energy": "S 61%, Hf 22%"}, {"frequency_cm-1": 148, "symmetry": "Au", "relative_intensity": null, "raman_active": false, "kinetic_energy": "S 89%"}, {"frequency_cm-1": 153, "symmetry": "B1u (∥ c)", "relative_intensity": 29, "raman_active": false, "kinetic_energy": "Se 69%, Cu 22%"}, {"frequency_cm-1": 162, "symmetry": "B1g", "relative_intensity": null, "raman_active": true, "kinetic_energy": "Se 65%, Cu 33%"}, {"frequency_cm-1": 171, "symmetry": "B3u (∥ a)", "relative_intensity": 8, "raman_active": false, "kinetic_energy": "Se 59%, Cu 22%, S 19%"}, {"frequency_cm-1": 181, "symmetry": "Ag", "relative_intensity": null, "raman_active": true, "kinetic_energy": "Se 64%, Cu 35%"}, {"frequency_cm-1": 189, "symmetry": "B2u (∥ b)", "relative_intensity": 4, "raman_active": false, "kinetic_energy": "Se 66%, Cu 20%"}, {"frequency_cm-1": 189, "symmetry": "B3g", "relative_intensity": null, "raman_active": true, "kinetic_energy": "Se 92%"}, {"frequency_cm-1": 224, "symmetry": "B1u (∥ c)", "relative_intensity": 14, "raman_active": false, "kinetic_energy": "S 66%, Hf 28%"}, {"frequency_cm-1": 228, "symmetry": "B1g", "relative_intensity": null, "raman_active": true, "kinetic_energy": "S 98%"}, {"frequency_cm-1": 230, "symmetry": "B2g", "relative_intensity": null, "raman_active": true, "kinetic_energy": "S 100%"}, {"frequency_cm-1": 255, "symmetry": "B2u (∥ b)", "relative_intensity": 20, "raman_active": false, "kinetic_energy": "S 75%, Hf 23%"}, {"frequency_cm-1": 267, "symmetry": "B3g", "relative_intensity": null, "raman_active": true, "kinetic_energy": "S 82%"}, {"frequency_cm-1": 269, "symmetry": "Ag", "relative_intensity": null, "raman_active": true, "kinetic_energy": "S 92%"}, {"frequency_cm-1": 290, "symmetry": "B2u (∥ b)", "relative_intensity": 11, "raman_active": false, "kinetic_energy": "S 85%", "motion": "stretches Cu–S"}, {"frequency_cm-1": 300, "symmetry": "B1u (∥ c)", "relative_intensity": 0, "raman_active": false, "kinetic_energy": "S 71%, Cu 23%", "motion": "stretches Cu–S"}, {"frequency_cm-1": 305, "symmetry": "Ag", "relative_intensity": null, "raman_active": true, "kinetic_energy": "S 96%"}, {"frequency_cm-1": 309, "symmetry": "B3g", "relative_intensity": null, "raman_active": true, "kinetic_energy": "S 86%", "motion": "stretches Cu–S"}]}, "ground_state": {"method": "r²SCAN", "program": "dft", "energy_above_hull_meV_per_atom": 105, "magnetic_order": "none"}, "notes_on_the_results": {"notes": ["The Born charges, as means over directions and each element's atoms, are 0.05 for Cu, 2.67 for In, 5.83 for Hf, −2.77 for Se and −2.89 for S. A line's dipole needn't follow from the mean Born charges, since their principal values run from −0.35 to 0.28 for Cu, from 1.81 to 3.83 for In, from 3.01 to 7.65 for Hf, from −4.56 to −1.58 for Se and from −3.93 to −1.76 for S.", "The lowest vibration at Γ, at 18 cm⁻¹, is too near zero to tell whether the crystal would distort."]}, "run_times": {"this_property": ["r²SCAN DFPT Γ-point phonons, permittivity and Born charges with their ground state (12 atoms, 120 k-points, 810-point k-mesh for the density and further k-points of its own for the field's response): 5.5 min on 16 vCPUs (Intel Xeon).", "r²SCAN DFPT Γ-point phonons with their ground state (12 atoms, 432 k-points): 3.7 min on 16 vCPUs (Intel Xeon).", "Together these used 2.4 vCPU-hours."]}}